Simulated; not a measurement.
{"material": "amorphous SiO₂/largely crystalline HfO₂ with an oxide layer of 75% Ca and 25% W", "family": "dipole layers between amorphous silica and largely crystalline hafnia", "design": {"dopant": "W", "codopant": "Ca", "share": 75}, "added_cations_1e14_per_cm2": {"Ca": 5.44, "W": 1.81}, "method": "Learned potentials made this structure. NEP89 quenched the two films, and PET-MAD relaxed them, and then, with every mass set to 25 u, melted the middle of the stack at 5000 K, held it at 3200 K for 4.5 ps, cooled it to 1400 K in 9 ps and then to 100 K, and relaxed it. r²SCAN at 500 eV (PAW, Γ point, dipole correction) then relaxed it for up to 12 steps, towards 0.12 eV/Å. Atoms tagged 0 stayed where the potentials put them, and those tagged 2 moved as one body. The undoped stacks' and crystalline oxides' values were calculated beforehand in the DFT code, with the same PAW files. A threshold shift is the vacuum step of a blank, which is the same stack with a layer of HfO₂, less this stack's.", "check_against_measurements": "This method missed its check: for six elements, differences between mean shifts were 0.32 V off, where 0.25 was allowed and predicting no change gives 0.44. That supports a large change's direction, and not its size. The other quantities are unchecked. No measured shift was compared for Ca. No measured shift was compared for W.", "limits": "There is no silicon channel, gate metal or fixed charge, and the layer was put at the interface by hand. The potentials have no explicit long-range electrostatics. PET-MAD's energies favour large dipoles more than r²SCAN's do, so it probably exaggerates differences between layers. The slab's free faces can set its gap. The melt's height is fixed by an assumed volume for each oxide, which the added thickness mostly repeats.", "note": "This is one small glass. Its step scatters from glass to glass by 0.6 to 1.2 V, depending on the layer, so only the mean of many is a prediction. A state's shares are as the DFT code divides it among the atoms, and another division would give other shares.", "zero_of_the_shifts": "The blank only adds HfO₂ to HfO₂, which should shift nothing, yet its vacuum step lies 0.26 ± 0.05 V from that of the stack with no layer, for an unknown cause. So the zero of these shifts is unsure by about that much, and those from the blank were mostly more negative than the measured ones.", "threshold_shift_of_all_cells_V": {"mean": -0.67, "standard_error": 0.084, "cells": 128, "mean_from_the_stack_with_no_layer": -0.406}, "r2SCAN": {"vacuum_step_hafnia_less_silica_eV": -1.024, "slab_gap_eV": 3.573, "highest_filled_state_shares": {"O": 0.93, "Si": 0.0, "Hf": 0.05, "W": 0.0, "Ca": 0.02}, "lowest_empty_state_shares": {"O": 0.4, "Si": 0.0, "Hf": 0.1, "W": 0.48, "Ca": 0.01}, "threshold_shift_V": -0.265, "largest_force_left_eV_per_angstrom": 0.088, "dopants": {"Ca": {"effective_coordination_number": 4.54, "oxygen_bond_angstrom": 2.326, "share_of_its_oxygens_on_Si": 0.64, "share_of_its_oxygens_on_Hf": 0.23}, "W": {"effective_coordination_number": 4.03, "oxygen_bond_angstrom": 1.794, "share_of_its_oxygens_on_Si": 0.11, "share_of_its_oxygens_on_Hf": 0.44}}, "Si_O_Si_bridges": 42, "oxygens_on_one_Si": 12, "O_O_bonds": 0}, "structure_from_the_learned_potentials": {"cell_angstrom": [10.5, 10.5, 29.0], "elements": "O O O Si O Si Si Si Si O O O Si O O Si O O Si O Si O O Si O Si O Si O Si O O O O O Si O O Si O Si O O O O O O Si O O O O O O O Si O Si Si Si Si O Si O O O O O Si O O O O Hf O Hf Hf O O O O O O O O O Hf Hf O O O Hf O Hf O O O O Hf O Hf O O O Hf O Hf Hf O O O O Hf Hf Hf O Hf Hf O Hf O O O Hf Hf Hf O O O Hf O Hf O O O O O O O O Hf O O O O O O O O W O O Ca Ca O Ca O O Ca O Ca W Ca O", "tags": "10100111100101111100001100001000111111010101001000010001111010110101010022122122122221112121112222212211211121221221111211112212122111212111122211111111111111111111", "positions_angstrom": [[2.067, 4.999, 13.154], [8.64, 5.703, 7.494], [2.399, 9.829, 9.003], [5.654, 4.928, 6.685], [6.681, 10.021, 8.794], [6.068, 1.018, 9.077], [7.616, 6.546, 15.417], [0.973, 4.821, 11.89], [1.235, 4.594, 9.095], [6.353, 4.644, 8.131], [8.553, 8.902, 7.376], [0.575, 3.227, 11.948], [1.719, 0.686, 8.475], [5.264, 1.44, 12.619], [5.326, 3.884, 10.508], [9.812, 9.992, 11.241], [4.75, 0.863, 10.015], [9.753, 1.175, 11.219], [2.967, 1.622, 5.906], [2.766, 3.223, 5.595], [8.082, 9.222, 8.874], [2.188, 3.916, 7.964], [7.415, 7.979, 9.807], [0.246, 2.321, 10.627], [8.873, 7.211, 5.347], [7.969, 4.474, 8.341], [9.904, 9.843, 5.335], [2.728, 4.519, 6.549], [8.152, 7.777, 16.379], [0.227, 0.651, 5.876], [0.451, 7.987, 6.717], [4.494, 1.259, 5.413], [6.541, 2.68, 14.716], [9.381, 9.727, 9.668], [7.992, 4.426, 9.978], [3.153, 8.423, 9.194], [1.417, 1.534, 9.813], [5.76, 6.975, 11.544], [8.563, 2.838, 5.953], [3.41, 10.15, 11.985], [8.208, 5.837, 5.924], [7.106, 1.965, 9.886], [2.876, 1.287, 7.5], [7.17, 3.283, 12.252], [8.455, 3.114, 7.567], [5.592, 3.574, 5.819], [10.355, 5.92, 11.996], [9.53, 8.482, 6.163], [0.432, 0.506, 7.492], [6.58, 5.996, 5.876], [1.726, 0.815, 5.214], [1.972, 4.9, 10.548], [4.114, 5.325, 6.81], [0.811, 6.047, 8.503], [7.326, 1.817, 5.538], [5.911, 8.215, 10.535], [0.876, 9.626, 11.57], [4.822, 0.316, 11.548], [2.306, 8.932, 11.885], [1.43, 6.865, 7.251], [5.881, 2.851, 13.254], [1.761, 5.754, 6.1], [6.809, 3.399, 10.647], [0.017, 3.571, 9.504], [8.563, 4.352, 5.268], [2.631, 7.888, 10.641], [5.712, 1.647, 7.652], [4.763, 8.328, 9.363], [5.797, 2.002, 6.081], [8.998, 9.025, 12.206], [2.737, 7.598, 7.881], [9.898, 2.016, 5.572], [8.231, 3.025, 21.973], [9.705, 10.024, 23.357], [6.782, 10.118, 18.134], [9.707, 3.024, 23.357], [1.868, 8.274, 22.254], [0.399, 3.643, 15.098], [0.501, 4.772, 23.725], [2.981, 6.524, 21.97], [9.247, 3.022, 18.099], [5.702, 6.526, 21.776], [8.56, 1.276, 23.786], [3.309, 4.774, 23.784], [8.229, 6.528, 21.973], [4.324, 1.344, 19.918], [5.45, 3.023, 19.657], [3.021, 8.189, 17.945], [0.5, 8.275, 23.728], [2.918, 4.698, 16.131], [5.701, 10.025, 21.776], [5.349, 10.039, 19.627], [4.091, 3.058, 18.006], [0.44, 6.595, 19.7], [0.454, 3.024, 21.769], [5.749, 1.274, 23.732], [2.983, 3.025, 21.969], [8.56, 8.277, 23.786], [4.455, 3.023, 23.36], [6.888, 1.33, 20.094], [7.118, 1.276, 22.261], [3.308, 1.275, 23.783], [1.663, 6.504, 18.142], [3.858, 10.168, 18.127], [7.12, 4.776, 22.259], [1.7, 1.129, 16.522], [5.474, 6.532, 19.649], [0.217, 9.916, 19.67], [0.452, 10.023, 21.77], [6.875, 4.66, 20.088], [0.452, 6.525, 21.771], [8.561, 4.777, 23.785], [7.928, 8.405, 18.257], [7.116, 8.276, 22.263], [1.87, 4.773, 22.254], [1.602, 1.132, 19.956], [2.917, 4.795, 18.444], [2.884, 1.424, 18.362], [4.348, 8.244, 19.649], [4.452, 10.024, 23.36], [1.556, 8.334, 20.17], [1.225, 9.563, 17.919], [1.6, 4.806, 20.15], [7.966, 4.657, 18.303], [1.869, 1.275, 22.253], [9.705, 6.525, 23.357], [7.046, 6.528, 18.356], [5.749, 4.774, 23.73], [0.3, 9.564, 15.128], [4.452, 6.523, 23.36], [5.704, 3.024, 21.775], [8.114, 1.311, 18.444], [9.36, 1.232, 16.16], [9.626, 5.047, 19.435], [3.307, 8.274, 23.782], [6.822, 8.363, 20.101], [0.5, 1.276, 23.725], [6.763, 2.98, 18.044], [3.387, 8.256, 16.13], [9.595, 1.247, 19.839], [0.161, 3.107, 19.603], [2.98, 10.025, 21.97], [8.229, 10.026, 21.973], [5.748, 8.274, 23.735], [5.884, 9.565, 11.49], [9.557, 8.087, 19.462], [0.723, 6.372, 15.349], [2.358, 8.058, 13.211], [7.882, 5.06, 16.251], [0.238, 0.091, 16.506], [8.466, 6.539, 14.048], [1.564, 3.149, 18.244], [8.66, 3.133, 15.088], [4.433, 8.052, 14.338], [4.792, 4.032, 13.434], [8.153, 6.629, 11.817], [4.238, 6.328, 18.008], [9.352, 10.088, 17.966], [4.194, 5.289, 11.619], [6.01, 6.566, 15.147], [10.426, 7.834, 13.678], [1.568, 4.921, 14.965], [5.311, 4.429, 15.69], [4.322, 4.746, 19.947]]}, "structure_after_r2SCAN": {"cell_angstrom": [10.5, 10.5, 29.0], "elements": "O O O Si O Si Si Si Si O O O Si O O Si O O Si O Si O O Si O Si O Si O Si O O O O O Si O O Si O Si O O O O O O Si O O O O O O O Si O Si Si Si Si O Si O O O O O Si O O O O Hf O Hf Hf O O O O O O O O O Hf Hf O O O Hf O Hf O O O O Hf O Hf O O O Hf O Hf Hf O O O O Hf Hf Hf O Hf Hf O Hf O O O Hf Hf Hf O O O Hf O Hf O O O O O O O O Hf O O O O O O O O W O O Ca Ca O Ca O O Ca O Ca W Ca O", "tags": "10100111100101111100001100001000111111010101001000010001111010110101010022122122122221112121112222212211211121221221111211112212122111212111122211111111111111111111", "positions_angstrom": [[2.121, 5.035, 13.076], [8.64, 5.703, 7.494], [2.4, 9.833, 9.004], [5.654, 4.928, 6.685], [6.681, 10.021, 8.794], [6.07, 1.013, 9.075], [7.516, 6.613, 15.242], [1.011, 4.828, 11.845], [1.234, 4.593, 9.081], [6.353, 4.644, 8.131], [8.553, 8.902, 7.376], [0.616, 3.234, 11.925], [1.719, 0.686, 8.475], [5.322, 1.337, 12.626], [5.361, 3.81, 10.51], [9.814, 10.014, 11.207], [4.767, 0.833, 10.03], [9.761, 1.193, 11.199], [2.967, 1.622, 5.906], [2.766, 3.223, 5.595], [8.082, 9.222, 8.874], [2.188, 3.916, 7.964], [7.426, 7.957, 9.76], [0.258, 2.331, 10.612], [8.873, 7.211, 5.347], [7.969, 4.474, 8.341], [9.904, 9.843, 5.335], [2.728, 4.519, 6.549], [8.043, 7.882, 16.163], [0.227, 0.651, 5.876], [0.451, 7.987, 6.717], [4.494, 1.259, 5.413], [6.552, 2.625, 14.715], [9.384, 9.751, 9.636], [8.0, 4.407, 9.98], [3.156, 8.429, 9.182], [1.431, 1.548, 9.806], [5.779, 6.876, 11.428], [8.563, 2.838, 5.953], [3.43, 10.089, 11.996], [8.208, 5.837, 5.924], [7.142, 1.928, 9.878], [2.876, 1.287, 7.5], [7.203, 3.213, 12.258], [8.455, 3.114, 7.567], [5.592, 3.574, 5.819], [10.372, 5.902, 11.948], [9.53, 8.482, 6.163], [0.432, 0.506, 7.492], [6.58, 5.996, 5.876], [1.726, 0.815, 5.214], [2.005, 4.888, 10.508], [4.114, 5.325, 6.81], [0.811, 6.047, 8.503], [7.326, 1.817, 5.538], [5.91, 8.155, 10.478], [0.882, 9.65, 11.504], [4.845, 0.241, 11.546], [2.28, 8.914, 11.858], [1.43, 6.865, 7.251], [5.902, 2.761, 13.251], [1.761, 5.754, 6.1], [6.847, 3.349, 10.653], [0.013, 3.577, 9.493], [8.563, 4.352, 5.268], [2.634, 7.88, 10.618], [5.712, 1.647, 7.652], [4.766, 8.326, 9.317], [5.797, 2.002, 6.081], [8.983, 9.044, 12.147], [2.737, 7.598, 7.881], [9.898, 2.016, 5.572], [8.108, 3.177, 21.775], [9.582, 10.176, 23.16], [6.667, 10.258, 17.918], [9.584, 3.176, 23.16], [1.745, 8.426, 22.057], [0.4, 3.714, 15.001], [0.378, 4.924, 23.528], [2.858, 6.676, 21.772], [9.145, 3.166, 17.911], [5.579, 6.678, 21.578], [8.437, 1.427, 23.588], [3.186, 4.926, 23.586], [8.106, 6.679, 21.776], [4.202, 1.507, 19.741], [5.351, 3.172, 19.468], [2.912, 8.338, 17.789], [0.377, 8.426, 23.531], [2.901, 4.835, 16.019], [5.578, 10.176, 21.579], [5.243, 10.199, 19.429], [4.005, 3.209, 17.818], [0.327, 6.736, 19.511], [0.331, 3.175, 21.572], [5.626, 1.426, 23.535], [2.86, 3.176, 21.772], [8.437, 8.428, 23.589], [4.332, 3.175, 23.162], [6.771, 1.477, 19.88], [6.995, 1.427, 22.064], [3.184, 1.427, 23.585], [1.555, 6.645, 17.958], [3.733, 10.326, 17.966], [6.996, 4.927, 22.062], [1.602, 1.263, 16.356], [5.378, 6.688, 19.46], [0.095, 10.05, 19.473], [0.329, 10.175, 21.573], [6.771, 4.809, 19.904], [0.329, 6.676, 21.573], [8.438, 4.929, 23.588], [7.814, 8.546, 18.038], [6.993, 8.427, 22.065], [1.747, 4.924, 22.057], [1.474, 1.277, 19.75], [2.824, 4.955, 18.283], [2.787, 1.589, 18.187], [4.248, 8.404, 19.479], [4.329, 10.176, 23.163], [1.438, 8.484, 19.972], [1.087, 9.672, 17.711], [1.491, 4.957, 19.962], [7.873, 4.8, 18.137], [1.746, 1.426, 22.056], [9.582, 6.676, 23.16], [6.946, 6.667, 18.165], [5.626, 4.925, 23.532], [0.216, 9.737, 14.902], [4.329, 6.675, 23.162], [5.581, 3.175, 21.578], [8.009, 1.453, 18.219], [9.264, 1.374, 15.994], [9.528, 5.185, 19.253], [3.184, 8.426, 23.584], [6.72, 8.52, 19.893], [0.377, 1.427, 23.528], [6.652, 3.149, 17.841], [3.324, 8.426, 15.991], [9.469, 1.378, 19.626], [0.054, 3.245, 19.406], [2.857, 10.176, 21.773], [8.106, 10.177, 21.776], [5.625, 8.426, 23.538], [5.883, 9.475, 11.47], [9.443, 8.216, 19.234], [0.676, 6.446, 15.232], [2.274, 8.035, 13.174], [7.812, 5.159, 16.088], [0.144, 0.228, 16.311], [8.384, 6.554, 13.89], [1.467, 3.308, 18.063], [8.651, 3.277, 14.896], [4.378, 8.106, 14.232], [4.8, 3.926, 13.4], [8.185, 6.594, 11.678], [4.134, 6.491, 17.851], [9.241, 10.226, 17.756], [4.225, 5.206, 11.62], [5.911, 6.578, 14.987], [10.351, 7.884, 13.622], [1.548, 5.007, 14.861], [5.294, 4.383, 15.648], [4.219, 4.894, 19.776]]}, "run_times": ["melt and quench of 2 cells with the learned potential PET-MAD, 64 runs (164 atoms): 2,000 to 4,723 s each on 4 vCPUs (AMD EPYC, Intel Xeon).", "r²SCAN relaxation, 128 runs (164 atoms): 108 to 701 s each on 16 vCPUs (AMD EPYC, Intel Xeon).", "HSE06 single point, 4 runs (164 atoms): 412 to 460 s each on 16 vCPUs (AMD EPYC)."]}